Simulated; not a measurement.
{"series": "Ions by the loss of OMe from HfClₙ(OMe), in the gas", "what_changes": "the number of Cl ligands, n", "about": "These values are gathered from the members' own records, and the series may have further members that aren't given here. A pair of members is compared in the methods that have both. The methods disagree on it if two put it in opposite orders, each by more than any stated margin, and it's otherwise too close to tell if one is within that margin. Signs are counted likewise. A percentage is null where the mean size is within the margin. Agreement between methods doesn't show that they're right.", "quantities": [{"quantity": "the threshold at 0 K of dissociative attachment, with the electron on what is lost, in eV", "methods_and_checks": ["A threshold is the least energy that an electron has to bring for the parts at rest, with no barrier or resonance calculated, and a negative one means that the step gives out energy. Single points in PySCF, in a triple-zeta basis with diffuse functions (quadruple zeta for CCSD(T)), on ωB97X-D3(BJ) structures, with a shared spin–orbit shift and, unless the value is vertical, zero-point energy. A member may never have been made. Each ion has the lowest form that any start reached. Other isomers weren't searched for, and may lie lower. Thresholds of attachment aren't checked against measurements."], "members": [{"member": "e⁻ + Hf(OMe) → Hf + OCH3⁻", "note": "One determinant may give only part of the spin–orbit lowering of the free Hf, so thresholds that produce it may be too high.", "ωB97M-V": 3.69, "PBE0-D3(BJ)": 3.7, "r²SCAN-D4": 3.73, "B2GP-PLYP-D3(BJ)": 3.8, "CCSD(T)": 3.79}, {"member": "e⁻ + HfCl(OMe) → HfCl + OCH3⁻", "note": "In the reference determinant of B2GP-PLYP-D3(BJ), HfCl is a mixture of spins (⟨S²⟩ is 0.90, against 0.75 for a pure doublet), which makes B2GP-PLYP-D3(BJ) less sure.", "ωB97M-V": 3.85, "PBE0-D3(BJ)": 3.78, "r²SCAN-D4": 3.89, "B2GP-PLYP-D3(BJ)": 4.01, "CCSD(T)": 3.91}, {"member": "e⁻ + HfCl2(OMe) → HfCl2 + OCH3⁻", "note": "In the reference determinant of CCSD(T), HfCl2 is a mixture of spins (⟨S²⟩ is 0.51, against 0.00 for a pure singlet), which makes CCSD(T) and B2GP-PLYP-D3(BJ) less sure.", "ωB97M-V": 3.62, "PBE0-D3(BJ)": 3.81, "r²SCAN-D4": 3.92, "B2GP-PLYP-D3(BJ)": 3.87, "CCSD(T)": 3.73}, {"member": "e⁻ + HfCl3(OMe) → HfCl3 + OCH3⁻", "ωB97M-V": 3.88, "PBE0-D3(BJ)": 3.8, "r²SCAN-D4": 3.8, "B2GP-PLYP-D3(BJ)": 3.98, "CCSD(T)": 3.91}], "agreement": {"margin": 0.05, "all methods": {"on_each_member's_sign": {"agree": 4, "disagree": 0}, "on_each_pair's_order": {"agree": 2, "disagree": 2, "too_close_to_tell": 2}}, "PBE0-D3(BJ) against ωB97M-V": {"on_each_member's_sign": {"agree": 4, "disagree": 0}, "on_each_pair's_order": {"agree": 2, "disagree": 1, "too_close_to_tell": 3}, "mean_difference": 0.0125, "mean_absolute_difference_as_percent_of_the_mean_size": 2.3, "mean_absolute_difference_in_changes_between_members_as_percent_of_their_mean_size": 94.7}, "r²SCAN-D4 against ωB97M-V": {"on_each_member's_sign": {"agree": 4, "disagree": 0}, "on_each_pair's_order": {"agree": 2, "disagree": 2, "too_close_to_tell": 2}, "mean_difference": 0.075, "mean_absolute_difference_as_percent_of_the_mean_size": 3.1, "mean_absolute_difference_in_changes_between_members_as_percent_of_their_mean_size": 121.3}, "B2GP-PLYP-D3(BJ) against ωB97M-V": {"on_each_member's_sign": {"agree": 4, "disagree": 0}, "on_each_pair's_order": {"agree": 4, "disagree": 1, "too_close_to_tell": 1}, "mean_difference": 0.155, "mean_absolute_difference_as_percent_of_the_mean_size": 4.1, "mean_absolute_difference_in_changes_between_members_as_percent_of_their_mean_size": 53.2}, "CCSD(T) against ωB97M-V": {"on_each_member's_sign": {"agree": 4, "disagree": 0}, "on_each_pair's_order": {"agree": 5, "disagree": 0, "too_close_to_tell": 1}, "mean_difference": 0.075, "mean_absolute_difference_as_percent_of_the_mean_size": 2.0, "mean_absolute_difference_in_changes_between_members_as_percent_of_their_mean_size": 29.8}}}, {"quantity": "the threshold at 0 K of dissociative ionisation, in eV", "methods_and_checks": ["A threshold is the least energy that an electron has to bring for the parts at rest, with no barrier or resonance calculated, and a negative one means that the step gives out energy. Single points in PySCF, in a triple-zeta basis with diffuse functions (quadruple zeta for CCSD(T)), on ωB97X-D3(BJ) structures, with a shared spin–orbit shift and, unless the value is vertical, zero-point energy. A member may never have been made. Each ion has the lowest form that any start reached. Other isomers weren't searched for, and may lie lower. The check that follows covers only the members that are marked as within it. On 16 measured thresholds of dissociative ionisation (of halomethanes, three hydrides and three carbonyls), ωB97M-V is off by a mean of 0.25 eV (2.1%), which passes the limit of 3% that was set beforehand, as do its trends."], "members": [{"member": "e⁻ + Hf(OMe) → Hf⁺ + OCH3 + 2 e⁻", "note": "In ωB97M-V, Hf⁺ is a mixture of spins (⟨S²⟩ is 0.91, against 0.75 for a pure doublet), and no energy is corrected for that. One determinant may give only part of the spin–orbit lowering of the free Hf⁺, so thresholds that produce it may be too high.", "ωB97M-V": 11.6, "PBE0-D3(BJ)": 11.65, "r²SCAN-D4": 11.66, "B2GP-PLYP-D3(BJ)": 11.8, "CCSD(T)": 11.76}, {"member": "e⁻ + HfCl(OMe) → HfCl⁺ + OCH3 + 2 e⁻", "note": "In ωB97M-V, HfCl⁺ is a mixture of spins (⟨S²⟩ is 0.39, against 0.00 for a pure singlet), and no energy is corrected for that.", "ωB97M-V": 12.3, "PBE0-D3(BJ)": 12.07, "r²SCAN-D4": 12.11, "B2GP-PLYP-D3(BJ)": 12.48, "CCSD(T)": 12.53}, {"member": "e⁻ + HfCl2(OMe) → HfCl2⁺ + OCH3 + 2 e⁻", "ωB97M-V": 12.74, "PBE0-D3(BJ)": 12.58, "r²SCAN-D4": 12.66, "B2GP-PLYP-D3(BJ)": 12.83, "CCSD(T)": 12.89}, {"member": "e⁻ + HfCl3(OMe) → HfCl3⁺ + OCH3 + 2 e⁻", "ωB97M-V": 13.12, "PBE0-D3(BJ)": 12.93, "r²SCAN-D4": 12.96, "B2GP-PLYP-D3(BJ)": 13.23, "CCSD(T)": 13.25}], "agreement": {"margin": 0.05, "all methods": {"on_each_member's_sign": {"agree": 4, "disagree": 0}, "on_each_pair's_order": {"agree": 6, "disagree": 0}}, "PBE0-D3(BJ) against ωB97M-V": {"on_each_member's_sign": {"agree": 4, "disagree": 0}, "on_each_pair's_order": {"agree": 6, "disagree": 0}, "mean_difference": -0.132, "mean_absolute_difference_as_percent_of_the_mean_size": 1.3, "mean_absolute_difference_in_changes_between_members_as_percent_of_their_mean_size": 17.4}, "r²SCAN-D4 against ωB97M-V": {"on_each_member's_sign": {"agree": 4, "disagree": 0}, "on_each_pair's_order": {"agree": 6, "disagree": 0}, "mean_difference": -0.0925, "mean_absolute_difference_as_percent_of_the_mean_size": 1.0, "mean_absolute_difference_in_changes_between_members_as_percent_of_their_mean_size": 16.6}, "B2GP-PLYP-D3(BJ) against ωB97M-V": {"on_each_member's_sign": {"agree": 4, "disagree": 0}, "on_each_pair's_order": {"agree": 6, "disagree": 0}, "mean_difference": 0.145, "mean_absolute_difference_as_percent_of_the_mean_size": 1.2, "mean_absolute_difference_in_changes_between_members_as_percent_of_their_mean_size": 8.0}, "CCSD(T) against ωB97M-V": {"on_each_member's_sign": {"agree": 4, "disagree": 0}, "on_each_pair's_order": {"agree": 6, "disagree": 0}, "mean_difference": 0.167, "mean_absolute_difference_as_percent_of_the_mean_size": 1.3, "mean_absolute_difference_in_changes_between_members_as_percent_of_their_mean_size": 6.2}}}, {"quantity": "the threshold at 0 K of dissociative attachment, with the electron on what remains, in eV", "methods_and_checks": ["A threshold is the least energy that an electron has to bring for the parts at rest, with no barrier or resonance calculated, and a negative one means that the step gives out energy. Single points in PySCF, in a triple-zeta basis with diffuse functions (quadruple zeta for CCSD(T)), on ωB97X-D3(BJ) structures, with a shared spin–orbit shift and, unless the value is vertical, zero-point energy. A member may never have been made. Each ion has the lowest form that any start reached. Other isomers weren't searched for, and may lie lower. Thresholds of attachment aren't checked against measurements."], "members": [{"member": "e⁻ + HfCl(OMe) → HfCl⁻ + OCH3", "ωB97M-V": 4.99, "PBE0-D3(BJ)": 4.64, "r²SCAN-D4": 4.68, "B2GP-PLYP-D3(BJ)": 5.15, "CCSD(T)": 5.07}, {"member": "e⁻ + HfCl2(OMe) → HfCl2⁻ + OCH3", "ωB97M-V": 3.83, "PBE0-D3(BJ)": 3.9, "r²SCAN-D4": 4.07, "B2GP-PLYP-D3(BJ)": 4.02, "CCSD(T)": 3.93}, {"member": "e⁻ + HfCl3(OMe) → HfCl3⁻ + OCH3", "ωB97M-V": 4.0, "PBE0-D3(BJ)": 3.98, "r²SCAN-D4": 4.08, "B2GP-PLYP-D3(BJ)": 4.15, "CCSD(T)": 4.0}], "agreement": {"margin": 0.05, "all methods": {"on_each_member's_sign": {"agree": 3, "disagree": 0}, "on_each_pair's_order": {"agree": 2, "disagree": 0, "too_close_to_tell": 1}}, "PBE0-D3(BJ) against ωB97M-V": {"on_each_member's_sign": {"agree": 3, "disagree": 0}, "on_each_pair's_order": {"agree": 3, "disagree": 0}, "mean_difference": -0.1, "mean_absolute_difference_as_percent_of_the_mean_size": 3.4, "mean_absolute_difference_in_changes_between_members_as_percent_of_their_mean_size": 36.2}, "r²SCAN-D4 against ωB97M-V": {"on_each_member's_sign": {"agree": 3, "disagree": 0}, "on_each_pair's_order": {"agree": 2, "disagree": 0, "too_close_to_tell": 1}, "mean_difference": 0.00333, "mean_absolute_difference_as_percent_of_the_mean_size": 4.9, "mean_absolute_difference_in_changes_between_members_as_percent_of_their_mean_size": 47.4}, "B2GP-PLYP-D3(BJ) against ωB97M-V": {"on_each_member's_sign": {"agree": 3, "disagree": 0}, "on_each_pair's_order": {"agree": 3, "disagree": 0}, "mean_difference": 0.167, "mean_absolute_difference_as_percent_of_the_mean_size": 3.9, "mean_absolute_difference_in_changes_between_members_as_percent_of_their_mean_size": 3.4}, "CCSD(T) against ωB97M-V": {"on_each_member's_sign": {"agree": 3, "disagree": 0}, "on_each_pair's_order": {"agree": 3, "disagree": 0}, "mean_difference": 0.06, "mean_absolute_difference_as_percent_of_the_mean_size": 1.4, "mean_absolute_difference_in_changes_between_members_as_percent_of_their_mean_size": 8.6}}}]}